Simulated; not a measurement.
{"formula": "LiICl4", "space_group": "P2_1/c", "property": "effective masses", "method": {"name": "r²SCAN+rVV10 without spin–orbit coupling or phonons, as the bare bands' conductivity masses, averaged over each edge's carriers at 300 K", "program": "The DFT code and BoltzTraP2 26.3.1", "known_error": "We have no test on bands as narrow as its holes', whose masses depend strongly on the functional, and whose real carriers often hop as small polarons, while in our tests the electrons' masses of 12 semiconductors were 8% off HSE06's."}, "notes": ["The layers lie in the ab plane.", "A carrier's mass is the harmonic mean over directions.", "The distance to the next band is the least at one k-point, among the states within 0.1 eV of the edge.", "Spin–orbit coupling on its heavy atoms can change the masses markedly.", "Coordinates of k are in the reciprocal axes of the conventional cell.", "The remaining notes are on the crystal's structure and ground state.", "The gap of a halide in r²SCAN+rVV10 is typically 25 to 35% too narrow, by our tests."], "caution": "The crystal's structure or ground state is in some doubt; see the notes after the results.", "structure": {"cell": {"a": 6.989, "b": 4.024, "c": 11.311, "beta": 107.21}, "sites": [["Li", "2a", 0, 0, 0], ["I", "2d", 0.5, 0, 0.5], ["Cl", "4e", 0.1708, 0.2779, 0.8637], ["Cl", "4e", 0.3108, 0.7522, 0.1364]], "relaxed_in": "r²SCAN+rVV10", "starting_structure": "a calculated one from the Alexandria database"}, "values": {"electron_mass_mₑ": 0.83, "electron_masses_by_direction_mₑ": {"at 8° from a": 0.33, "at 8° from the normal to the ab plane": 2.1, "along b": 22}, "electron_mass_within_layers_mₑ": 0.65, "electron_density_of_states_mass_mₑ": 2.8, "effective_density_of_conduction_states_at_300_K_per_cm3": 1.2e+20, "conduction_bottom_at": "near k = (0, 0.15, 0)", "distance_to_the_next_conduction_band_eV": 0.0, "hole_mass_mₑ": 4.8, "hole_masses_by_direction_mₑ": {"at 18° from a": 3.2, "along b": 5.5, "at 18° from the normal to the ab plane": 7.7}, "hole_mass_within_layers_mₑ": 4.2, "hole_density_of_states_mass_mₑ": 8.9, "effective_density_of_valence_states_at_300_K_per_cm3": 6.6e+20, "valence_top_at": "near k = (0.48, 0.19, −0.02)", "distance_to_the_next_valence_band_eV": 0.0}, "ground_state": {"method": "r²SCAN+rVV10", "program": "dft", "energy_above_hull_meV_per_atom": 34, "magnetic_order": "none"}, "notes_on_the_results": {"notes": ["The remaining notes are on the crystal's structure and ground state.", "The crystal's relaxation moved far from the starting structure.", "Another structure of this formula, one built by analogy with a form of KICl₄, in space group P2_1/c too but with its atoms arranged differently, lies 17 meV per atom below the crystal."]}, "run_times": {"this_property": ["r²SCAN+rVV10 single point with band energies, 6 runs (12 atoms, 36 k-points): from 4 s (bands at 56 k-points) to 20 s (bands at 320 k-points) on 16 vCPUs, summing to 77 s.", "r²SCAN+rVV10 single point with band energies (12 atoms, 36 k-points, bands at 2 k-points): 16 s on 4 vCPUs (Intel Xeon).", "BoltzTraP2, band interpolation and Boltzmann transport (12 atoms, 5 bands, 722 irreducible k-points): 24 s on 4 vCPUs (Intel Xeon).", "Together these used 23 vCPU-minutes."]}}